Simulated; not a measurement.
{"formula": "Cu2AuPS4", "space_group": "I-42m", "property": "relaxed structure and formation energy", "method": {"name": "r²SCAN", "program": "dft", "known_error": "On compounds other than oxides and halides in our tests, it missed measured formation enthalpies by 0.06 eV per atom and volumes by 1.6% on average. Its competing phases and elements may have used any of our builds. Put on one zero, their energies agreed within 0.13 meV per atom in nine of ten, but about one magnetic run in fifty ended in another state."}, "notes": ["A learned potential took the relaxation's first steps, and DFT finished it. No distortion of lower symmetry was looked for, except any that an order of spins or orbitals brings, so the crystal may be unstable against one.", "The values with spin–orbit coupling rest on a further run, with no atom moved. All the others leave it out.", "The hull is built from a list of measured and predicted phases of these elements, in the same method. Most of those were relaxed by a learned potential and then loosely by DFT, which in a few left the potential's cell as it was.", "In our tests the cohesive energies of 22 transition metals missed by 0.4 eV per atom on average, and a compound carries its elements' errors in proportion.", "The formation energy is relative to fcc Cu, fcc Au, black P (measured enthalpies usually start from red P or else from white P, which lies higher) and orthorhombic S₈.", "Our list of phases has no other structure of this formula, so none was compared.", "r²SCAN puts Cu's and Ag's filled d levels too high, so such a compound's gap is typically 0.6 to 1.1 eV too narrow, and can close."], "structure": {"cell": {"a": 5.42, "c": 9.953}, "sites": [["Cu", "4d", 0, 0.5, 0.25], ["Au", "2a", 0, 0, 0], ["P", "2b", 0, 0, 0.5], ["S", "8i", 0.2173, 0.2173, 0.3738]], "relaxed_in": "r²SCAN", "before_relaxation": {"source": "a calculated one from the Alexandria database", "space_group": "I-42m", "cell": {"a": 5.461, "c": 10.062}, "sites": [["Cu", "4d", 0, 0.5, 0.25], ["Au", "2a", 0, 0, 0], ["P", "2b", 0, 0, 0.5], ["S", "8i", 0.2174, 0.2174, 0.3738]]}}, "values": {"formation_energy_eV_per_atom": -0.247, "energy_above_hull_meV_per_atom": 59, "cohesive_energy_eV_per_atom": 3.55, "band_gap_eV": 1.07, "gap_is_direct": false, "least_direct_gap_eV": 1.13, "density_g_per_cm3": 5.49, "volume_Å3_per_atom": 18.27, "magnetic_order": "none", "formation_energy_with_spin_orbit_eV_per_atom": -0.242, "band_gap_with_spin_orbit_eV": 1.03, "least_direct_gap_with_spin_orbit_eV": 1.08, "dimensions_of_bonding": 3, "is_polar": false, "nearest_neighbours_Å": {"P–S": 2.09, "Cu–S": 2.29, "Au–S": 2.5}, "neighbours": {"Cu": "4 S at 2.29 Å [CuS₄ tetrahedron, angles 107 to 115°]", "Au": "4 S at 2.50 Å [AuS₄ tetrahedron, angles 105 to 120°]", "P": "4 S at 2.09 Å", "S": "1 P at 2.09 Å, 2 Cu at 2.29 Å and 1 Au at 2.50 Å"}, "shortest_distances_of_other_pairs_Å": {"Cu–Au": 3.68, "Cu–Cu": 3.83}, "lowest_mixture_of_other_formulas": [{"formula": "Cu3PS4", "space_group": "Pmn2_1", "share_of_atoms": 0.667, "formation_energy_eV_per_atom": -0.372, "structure_is_from": "the Materials Project"}, {"formula": "AuPS4", "space_group": "P-1", "share_of_atoms": 0.188, "formation_energy_eV_per_atom": -0.216, "structure_is_from": "the Materials Project"}, {"formula": "Au2S", "space_group": "Pn-3m", "share_of_atoms": 0.125, "formation_energy_eV_per_atom": -0.112, "structure_is_from": "the Materials Project"}, {"formula": "AuP", "space_group": "Imma", "share_of_atoms": 0.021, "formation_energy_eV_per_atom": -0.157, "structure_is_from": "Alexandria"}], "energy_above_that_mixture_meV_per_atom": 59}, "notes_on_the_results": {"notes": ["Through its 4 S, Cu shares corners with 4 Cu (Cu–S–Cu 113°), 4 Au and 4 P. Through its 4 S, Au shares corners with 8 Cu and 4 P. Through its 4 S, P shares corners with 8 Cu and 4 Au.", "No moments survive from a start with parallel spins.", "The band gap is indirect, from a point near k = (0.61, 0, 0) to Γ. The least direct gap lies at Γ. Here k is in the reciprocal axes of the conventional cell."]}, "run_times": {"relaxation_and_ground_state": ["The learned potential PET-MAD, first guess at the structure, which DFT may not use (8 atoms): 14 s on 4 vCPUs (AMD EPYC).", "r²SCAN single point, 3 runs (8 atoms): from 6 s (36 k-points) to 12 s (75 k-points, spin-polarised) on 4 vCPUs (AMD EPYC), summing to 26 s.", "r²SCAN relaxation (8 atoms, 75 k-points, 5 steps): 11 s on 4 vCPUs (AMD EPYC).", "r²SCAN single point with band energies, 2 runs (8 atoms, 75 k-points): 10 s (bands at 29 k-points) and 12 s (bands at 62 k-points) on 4 vCPUs (AMD EPYC).", "r²SCAN+SOC single point with band energies (8 atoms, 36 k-points, bands at 9 k-points): 16 s on 4 vCPUs (AMD EPYC).", "Together these used 5.9 vCPU-minutes."]}}